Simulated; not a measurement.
{"formula": "RbMnW2O8", "space_group": "C2/m", "property": "band gap", "method": {"name": "HSE06, without phonons or spin–orbit coupling, but for the values that name the coupling", "program": "dft", "known_error": "In our tests on 44 magnetic insulators of 3d metals, HSE06 missed the measured gap, mostly an edge of absorption, by 0.7 eV on average, and was usually too wide."}, "notes": ["Whether the gap is direct is judged in the zone of the magnetic cell, which is twice as large as the crystal's primitive cell and folds its bands.", "Excitations within a partly filled d shell can absorb light far below this gap.", "That is with the moments along c, and is only an estimate, since a magnet's band edges may be other states in the two methods.", "The remaining notes are on the crystal's structure and ground state.", "r²SCAN+U can choose the wrong magnetic order, or give one to a crystal that really has none."], "values": {"band_gap_eV": 3.47, "gap_type": "direct", "least_direct_gap_eV": 3.47, "band_gap_with_spin_orbit_eV": 3.46, "sizes_of_the_largest_moments_within_atomic_spheres_μB": {"Mn": 3.3}}, "structure": {"cell": {"a": 10.09, "b": 5.652, "c": 7.447, "beta": 93.13}, "sites": [["Rb", "2a", 0, 0, 0], ["Mn", "2c", 0, 0, 0.5], ["W", "4i", 0.3395, 0, 0.2675], ["O", "4i", 0.177, 0, 0.3431], ["O", "4i", 0.33, 0, 0.0335], ["O", "8j", 0.072, 0.2369, 0.6598]], "relaxed_in": "r²SCAN+U (U = 1.7 eV on Mn and 3 eV on W)", "starting_structure": "a calculated one from the Open Quantum Materials Database"}, "ground_state": {"method": "r²SCAN+U", "program": "dft", "energy_above_hull_meV_per_atom": 58, "band_gap_eV": 1.93, "band_gap_with_spin_orbit_eV": 1.93, "magnetic_order": "antiferromagnetic"}, "notes_on_the_results": {"notes": ["The gap with spin–orbit coupling is HSE06's, less the 0.01 eV that the coupling takes from the gap in r²SCAN+U on this structure."]}, "run_times": {"this_property": ["HSE06 single point with band energies (24 atoms, 24 k-points, bands at 4 k-points, spin-polarised): 64 s on 32 vCPUs (Intel Xeon)."]}}